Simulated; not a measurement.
{"what": "Modifying a surface, as before an etch: added HCl, on bare α-Al₂O₃(1-102)", "coverage": "1 HCl molecule in the cell, which is 0.8 per nm², or 1/5 for each (1×1) cell of the unreconstructed face", "series": "The coverage changes, through 1, 2, 5, 8, 10 and 15 in the cell.", "method": "Plane-wave PAW DFT in our DFT code, with a smooth cutoff centred on 570 eV, a Γ-centred 2×2 mesh, a dipole correction, and Gaussian smearing of 0.02 eV, extrapolated to zero. Slabs and gases were relaxed in r²SCAN+rVV10. RPBE, rev-vdW-DF2 and HSE06 are single points on the r²SCAN+rVV10 structures and lattice, and of those only rev-vdW-DF2 has dispersion. The cell keeps the untreated lattice, so a modified layer can be strained. Energies have no zero-point, thermal or spin–orbit terms, and none is a barrier. Each slab's energy had a search for lower electronic states, spin-polarised ones included (a lighter one in HSE06). Each gas is the lowest of a few shapes, in each functional's own lowest spin, which needn't be the measured ground state.", "starting_surface": "Al₆₀O₉₀, over 121.7 Å². The slab was cut from the bulk crystal, with 3 layers of five planes, of which the lowest is held. Its back is bare and relaxed.", "search": "Basin hopping with short anneals, on the learned potentials PET-MAD-XS and PET-MAD-S (1.6), which have no spin, tried 5,354 structures, with the added atoms on the surface, in its bonds and beneath it. The lowest structures with other added elements were also tried here, first on a learned potential. The surface's own atoms could move, but none was added or lost. A structure didn't count if a molecule had come off (but for a hydride that hydrogen bonds hold), if two like added atoms had bonded, if one lay among the held atoms, or if it stood over 6 Å above the starting top. DFT calculated 13 of them and relaxed 5, with PET-MAD-S choosing the optimiser's steps. The lowest in this cell needn't be the real surface's form, nor one that it can reach.", "known_errors": "This surface's values haven't been checked against measurements. On elemental metals, r²SCAN+rVV10 overbound 14 measured adatoms by a mean 12% of their bonds (0.41 eV), and RPBE erred by 5%. Against nine measured enthalpies of reactions among main-group gases, the bare electronic energies were off by a mean 2% (0.16 eV) in r²SCAN+rVV10, 8% in RPBE, 5% in rev-vdW-DF2 and 2% in HSE06. Against four of tungsten's fluorides, which also lack spin–orbit coupling, r²SCAN+rVV10 overbound by a mean 7% (0.9 eV). Removal energies haven't been checked against measurements, and aren't etch rates. They can jump by several eV between coverages, with how well the hole heals. Of about 1,600 whose remaining atoms another calculation also reached, a fifth were over 10% lower with the rest in its lowest known form. RPBE's removal energies can be far below the others'. In one test each on Si, TiN and HfO₂, relaxing the slabs in RPBE at its own volume raised them by 1, 5 and 19% (up to 0.65 eV), which closed under a fifth of that difference. A second search, twice as hard and from another seed, ended over 0.05 eV a cell above or below the first in 3 of 78 plain overlayers, and in 33 of 76 rebuilt layers. Those 33 differed by a median 3% of the mean reaction energy (0.04 eV), and four by over 10%. On the same structures and one k-point, VASP differed from our DFT code by a mean 0.7% in both 173 reaction energies (0.01 eV) and 100 removal energies (0.03 eV).", "lowest_structure_in_r²SCAN+rVV10": "The added atoms lie on the surface, and break none of its back bonds. Still whole: 0 of the 1 HCl.", "reaction_energies_eV (negative is downhill)": [{"reaction": "HCl(g) → HCl(surface, split or whole)", "mean_from_the_starting_surface": {"r²SCAN+rVV10": -2.04, "RPBE": -1.44, "rev-vdW-DF2": -1.86, "HSE06": -1.76}, "methods_on_its_sign": "they agree"}], "the_modified_layer": {"about": "All in r²SCAN+rVV10, as means over each group. For the surface's own atoms, two numbers are the values before and after the modification. Bonds are judged by distance. A back bond joins two of the starting surface's atoms, other than H and terminal groups, and counts as broken once it's 25% longer or another atom has gone into it. ICOHP (more negative for a stronger covalent bond, and not a bond energy) and the bond order ICOBI come from our DFT code's own, still provisional projection, and compare only between bonds of the same elements. Bader's charges are left out where their basins are in doubt. Löwdin's depend on the projection, and show only trends.", "added_atoms": [{"atoms": "1 Cl, bonded to 1 Al", "height_over_those_Å": 1.97, "Bader_charge_e": -0.82, "Löwdin_charge_e": -0.35, "Cl–Al": {"length_Å": 2.227, "ICOHP_eV": -6.13, "ICOBI": 0.67}}, {"atoms": "1 H, bonded to 1 O", "height_over_those_Å": 0.7, "Bader_charge_e": 0.62, "Löwdin_charge_e": 0.38, "H–O": {"length_Å": 0.991, "ICOHP_eV": -8.71, "ICOBI": 0.7}}], "lowest_and_highest_added_atom_over_the_starting_top_Å": [0.83, 1.92], "mean_distance_to_the_nearest_like_added_atom_Å": {"Cl": 10.8, "H": 10.8}, "the_surface's_atoms": [{"atoms": "1 Al, bonded to 1 Cl of the added atoms", "rise_Å": 0.35, "Bader_charge_e": [2.58, 2.58], "change_of_Löwdin_charge_e": -0.15, "back_bonds_an_atom": {"before": 5.0, "kept": 5.0}, "kept_back_bonds": {"to": "O", "length_Å": [1.87, 1.985], "ICOHP_eV": [-5.0, -4.03], "ICOBI": [0.459, 0.372]}}, {"atoms": "1 O, bonded to 1 H of the added atoms", "rise_Å": 0.13, "Bader_charge_e": [-1.7, -1.54], "change_of_Löwdin_charge_e": 0.16, "back_bonds_an_atom": {"before": 3.0, "kept": 3.0}, "kept_back_bonds": {"to": "Al", "length_Å": [1.845, 2.0], "ICOHP_eV": [-5.51, -3.93], "ICOBI": [0.502, 0.348]}}], "broken_back_bonds_in_the_cell": 0}, "levels_eV": {"about": "The edges are the highest filled and lowest empty levels on the mesh, from the vacuum over the top face. The whole slab's are often states of its untreated back, so the upper half's take only levels with a third or more of their weight above about the starting slab's middle, and can jump by 1 eV or more as a level crosses that share. They are a thin slab's, which may be surface states, and aren't the bulk's ionisation energy or electron affinity.", "edges": {"r²SCAN+rVV10": {"before": {"whole_slab": [-6.56, -1.76], "upper_half": [-6.56, -1.76]}, "after": {"whole_slab": [-6.97, -2.21], "upper_half": [-6.97, -2.04]}}, "HSE06": {"before": {"whole_slab": [-7.35, -1.57], "upper_half": [-7.35, -1.57]}, "after": {"whole_slab": [-7.78, -2.03], "upper_half": [-7.78, -1.85]}}}, "rise_of_the_vacuum_level_over_the_held_atoms'_potential": {"r²SCAN+rVV10": 0.48, "RPBE": 0.48, "rev-vdW-DF2": 0.45, "HSE06": 0.5}}, "other_structures": {"others_that_r²SCAN+rVV10_relaxed_to_within_0.01_to_0.2_eV_a_cell": 0}, "structure": {"about": "Relaxed in r²SCAN+rVV10, in Cartesian Å, and without its 80 deepest atoms.", "cell": [[10.798, 0.0, 0.0], [0.674, 11.272, 0.0], [0.0, 0.0, 28.0]], "added": ["Cl 1.58 4.92 12.92", "H 11.01 5.99 11.83"], "others": ["O 10.72 6.63 11.13", "O 2.21 2.45 11.00", "O 8.82 4.75 11.00", "O 4.17 4.33 11.00", "O 8.34 2.09 10.99", "O 6.39 0.23 10.99", "O 2.41 11.08 10.99", "O 11.26 9.23 10.99", "O 6.59 8.84 10.98", "O 4.62 6.99 10.98", "Al 2.38 4.27 10.94", "Al 9.69 3.25 10.60", "Al 7.93 10.02 10.59", "Al 3.08 0.99 10.59", "Al 5.49 5.49 10.59", "Al 0.69 11.02 10.59", "Al 6.61 2.00 10.59", "Al 4.87 8.76 10.58", "Al 1.40 7.80 10.55", "Al 8.96 6.50 10.55", "O 9.58 10.80 10.08", "O 2.15 6.10 10.08", "O 6.38 3.80 10.08", "O 8.83 8.29 10.08", "O 0.50 4.06 10.08", "O 10.58 1.55 10.08", "O 4.71 1.79 10.08", "O 4.64 10.56 10.07", "O 7.14 6.30 10.05", "O 2.98 8.57 10.05", "Al 1.30 2.44 9.33", "Al 4.51 3.50 9.33", "Al 8.78 1.24 9.32", "Al 10.30 9.15 9.31", "Al 5.45 0.13 9.31", "Al 3.68 6.87 9.31", "Al 7.85 4.60 9.30", "Al 2.85 10.28 9.29", "Al 7.01 8.01 9.29", "Al 0.46 5.69 9.24", "O 0.58 7.67 8.90", "O 2.74 3.64 8.88", "O 9.43 5.89 8.87", "O 8.98 3.20 8.86", "O 6.97 1.37 8.86", "O 4.79 5.45 8.86", "O 7.24 9.96 8.86", "O 1.03 10.38 8.86", "O 2.37 0.94 8.86", "O 5.21 8.14 8.85", "O 5.26 3.23 7.59", "O 7.28 5.05 7.59", "O 9.45 0.97 7.59", "O 9.71 9.56 7.59", "O 3.08 7.31 7.58", "O 7.71 7.73 7.58", "O 0.66 2.80 7.58", "O 4.85 0.54 7.58", "O 3.52 9.99 7.57", "O 1.10 5.48 7.55", "Al 2.18 4.01 7.20", "Al 5.46 5.14 7.20", "Al 6.34 1.78 7.20", "Al 9.66 2.89 7.20", "Al 8.79 6.27 7.19", "Al 11.21 10.79 7.19", "Al 3.04 0.65 7.19", "Al 1.28 7.41 7.19", "Al 4.59 8.53 7.19", "Al 7.90 9.66 7.19"]}, "run_times": ["r²SCAN+rVV10 relaxation of the starting surface in our DFT code, with other functionals' single points (150 atoms): 1,498 s on 16 vCPUs (Intel Xeon).", "r²SCAN+rVV10 relaxations of a gas in our DFT code, with other functionals' single points (2 atoms): 291 s on 8 vCPUs (AMD EPYC).", "relaxations with the treatment undone, on the learned potential PET-MAD-S (1.6): 48 s on 16 vCPUs (AMD EPYC 9755).", "HSE06 single points in our DFT code, from r²SCAN+rVV10's states (150 atoms): 586 s on 32 vCPUs (Intel Xeon).", "basin hopping on the learned potentials PET-MAD-XS and PET-MAD-S (1.6), 2 runs (152 atoms): 3,161 to 3,672 s each on 16 vCPUs (AMD EPYC).", "r²SCAN+rVV10 relaxations of a coverage's candidates in our DFT code, with other functionals' single points (152 atoms): 1,394 s on 16 vCPUs (Intel Xeon).", "relaxations with a learned potential, and not DFT, 2 runs (152 atoms): 1 s each on one shared H100.", "a look for atoms to remove, on the learned potential PET-MAD-S (1.6): 1 s on 16 vCPUs (AMD EPYC).", "HSE06 single points in our DFT code, from r²SCAN+rVV10's states (152 atoms): 36 s on one H100."]}